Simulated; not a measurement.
{"formula": "(NH4)2MnCl4·2H2O", "space_group": "I-42m", "property": "relaxed structure and formation energy", "method": {"name": "r²SCAN+U+rVV10 (U = 1.7 eV on Mn)", "program": "dft", "known_error": "On molecular and organic crystals with hydrogen in our tests, none with a Hubbard U, it put 14 formation energies 0.1 eV per atom below their measured enthalpies, and made volumes 5% too small, on average. Its competing phases and elements may have used any of our builds. Put on one zero, their energies agreed within 0.13 meV per atom in nine of ten, but about one magnetic run in fifty ended in another state."}, "notes": ["A learned potential took the relaxation's first steps, and DFT finished it. No distortion of lower symmetry was looked for, except any that an order of spins or orbitals brings, so the crystal may be unstable against one.", "The hull is built from a list of measured and predicted phases of these elements, in the same method. Most of those were relaxed by a learned potential and then loosely by DFT, which in a few left the potential's cell as it was.", "The energies of the metals with a U, and of O₂, F₂ and Cl₂, each have a shift that is fitted to measured formation enthalpies.", "The formation energy leaves out zero-point energy, which matters with so much hydrogen, and in our tests those of compounds rich in N–H bonds lay 0.06 to 0.19 eV per atom below their measured enthalpies.", "A label such as H1 counts that element's sites, in the structure's order.", "Our list of phases has no other structure of this formula, so none was compared.", "The relaxed crystal is itself among the listed phases, one from the Materials Project.", "Its gap is called direct or indirect in the zone of the magnetic cell, which is twice as large as the crystal's primitive cell and folds its bands.", "In our tests on oxides of divalent Mn or Ni, the gap in r²SCAN with a U was mostly too narrow, by up to 1.8 eV.", "r²SCAN+U+rVV10 can choose the wrong magnetic order, or give one to a crystal that really has none."], "values": {"formation_energy_eV_per_atom": -0.945, "energy_above_hull_meV_per_atom": 0, "band_gap_eV": 4.39, "gap_is_direct": true, "least_direct_gap_eV": 4.39, "density_g_per_cm3": 2.01, "volume_Å3_per_atom": 10.57, "magnetic_order": "antiferromagnetic", "kind_of_order_is_decided_in_this_method": true, "net_moment_μB_per_formula_unit": 0.0, "dimensions_of_bonding": 0, "is_polar": false, "nearest_neighbours_Å": {"H–O": 0.97, "N–H": 1.03, "Mn–O": 2.16, "H–Cl": 2.26}, "neighbours": {"N": "4 H at 1.03 Å", "H1": "1 O at 0.97 Å, facing 1 Cl at 2.29 Å (O–H···Cl 177°)", "H2": "1 N at 1.03 Å, facing 1 Cl at 2.26 Å (N–H···Cl 176°)", "Mn": "2 O at 2.16 Å (180° apart) and 4 Cl at 2.55 Å [MnO₂Cl₄ octahedron]", "O": "2 H at 0.97 Å (107° apart) and 1 Mn at 2.16 Å", "Cl": "3 H (2 at 2.26 and 1 at 2.29 Å) (bonded to other atoms) and 1 Mn at 2.55 Å"}, "lowest_mixture_of_other_formulas": [{"formula": "NH4Cl", "space_group": "P-43m", "share_of_atoms": 0.571, "formation_energy_eV_per_atom": -0.687, "structure_is_from": "the Materials Project"}, {"formula": "MnCl2·4H2O", "space_group": "P2_1/c", "share_of_atoms": 0.238, "formation_energy_eV_per_atom": -1.215, "structure_is_from": "the Materials Project"}, {"formula": "MnCl2·H2O", "space_group": "Pnma", "share_of_atoms": 0.191, "formation_energy_eV_per_atom": -1.381}], "energy_above_that_mixture_meV_per_atom": 0}, "measured": ["Measured on (NH4)2MnCl4(H2O)2 (K2CuCl4(H2O)2 type, tetragonal, P42/mnm): density 1.912 g/cm³ (293 K).", "Measured on (NH4)2MnCl4(H2O)2 (K2CuCl4(H2O)2 type, tetragonal, P42/mnm): density 1.906 g/cm³ (X-ray density).", "Measured on (NH4)2MnCl4(H2O)2 (K2CuCl4(H2O)2 type, tetragonal, P42/mnm): density 1.913 g/cm³ (298 to 301 K, pycnometry)."], "structure": {"cell": {"a": 7.388, "c": 8.132}, "sites": [["N", "4d", 0, 0.5, 0.25], ["H", "8i", 0.0747, 0.0747, 0.3369], ["H", "16j", 0.0747, 0.4142, 0.8234], ["Mn", "2a", 0, 0, 0], ["O", "4e", 0, 0, 0.2655], ["Cl", "8i", 0.2436, 0.2436, 0.9949]], "relaxed_in": "r²SCAN+U+rVV10 (U = 1.7 eV on Mn)", "before_relaxation": {"source": "a calculated one from the Materials Project", "space_group": "I-42m", "cell": {"a": 7.556, "c": 8.443}, "sites": [["N", "4d", 0, 0.5, 0.25], ["H", "8i", 0.0739, 0.0739, 0.3322], ["H", "16j", 0.0709, 0.4128, 0.8212], ["Mn", "2a", 0, 0, 0], ["O", "4e", 0, 0, 0.263], ["Cl", "8i", 0.2406, 0.2406, 0.9779]]}}, "notes_on_the_results": {"notes": ["The strongest bonds, judged by their lengths, form separate MnO₂H₄Cl₄ and NH₄ groups, and the shortest contact between those is H–Cl at 2.26 Å. Between atoms other than H it is O–Cl at 3.26 Å.", "The formation energy is relative to N₂ molecules, H₂ molecules, Mn's fitted energy, O₂'s fitted energy and Cl₂'s fitted energy.", "Occupations of the d shells' natural orbitals, out of 1 for each spin, with U = 1.7 eV on Mn: Mn, majority 1.00 × 3, 0.99 × 2 and minority 0.09, 0.08, 0.02 × 3."]}, "run_times": {"relaxation_and_ground_state": ["The learned potential PET-OMat, first guess at the structure, which DFT may not use (21 atoms): 8 s on 4 vCPUs (Intel Xeon).", "r²SCAN+U+rVV10 single point, 4 runs (spin-polarised): from 11 s (21 atoms, 45 k-points) to 23 s (42 atoms, 16 k-points, light settings) on 4 vCPUs (Intel Xeon), summing to 63 s.", "r²SCAN+U+rVV10 single point, 2 runs (42 atoms, 16 k-points, spin-polarised, light settings): 8 s each on 16 vCPUs (Intel Xeon).", "r²SCAN+U+rVV10 relaxation, 3 runs (spin-polarised): from 13 s (21 atoms, 192 k-points, 2 steps) to 57 s (21 atoms, 45 k-points, 9 steps) on 16 vCPUs (Intel Xeon), summing to 97 s.", "r²SCAN+U+rVV10 single point with band energies, 2 runs (42 atoms, 96 k-points, spin-polarised): 19 s (bands at 3 k-points) and 48 s (bands at 24 k-points) on 16 vCPUs (Intel Xeon).", "Together these used 53 vCPU-minutes."]}}